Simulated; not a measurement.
{"formula": "Cs2Ac2PaS6", "space_group": "C2/m", "property": "band gap", "method": {"name": "HSE06, without phonons or spin–orbit coupling", "program": "dft", "known_error": "We have no test on such magnets, and in our tests on four magnetic dioxides of actinides HSE06 missed the measured gap by 0.3 eV on average."}, "notes": ["Spin–orbit coupling, which is left out, splits a partly filled f shell, and may change this gap markedly.", "Coordinates of k are in the reciprocal axes of the conventional cell.", "The remaining notes are on the crystal's structure and ground state.", "Few compounds of Pa have been made, so a missing competing phase is likelier than usual.", "A partly filled 5f shell has several states in r²SCAN, and a calculation can end in one that is up to 0.1 eV per atom above the lowest, with another gap and another ranking of the magnetic orders.", "r²SCAN puts the filled 5f levels of protactinium too high and the empty ones too low, so the real gap may be much wider than r²SCAN's.", "r²SCAN+rVV10 can choose the wrong magnetic order, or give one to a crystal that really has none."], "caution": "The crystal's structure or ground state is in some doubt; see the notes after the results.", "values": {"band_gap_eV": 2.17, "gap_type": "direct", "valence_top_at": "zone-boundary point k = (0, 1, 0)", "conduction_bottom_at": "zone-boundary point k = (0, 1, 0)", "least_direct_gap_eV": 2.17, "band_gap_with_spin_orbit_eV": null}, "structure": {"cell": {"a": 7.528, "b": 12.892, "c": 8.509, "beta": 107.23}, "sites": [["Cs", "4g", 0, 0.1706, 0], ["Ac", "4h", 0, 0.3347, 0.5], ["Pa", "2c", 0, 0, 0.5], ["S", "4i", 0.2434, 0, 0.3146], ["S", "8j", 0.2165, 0.1566, 0.6842]], "relaxed_in": "r²SCAN+rVV10", "starting_structure": "a calculated one from the Alexandria database"}, "ground_state": {"method": "r²SCAN+rVV10", "program": "dft", "energy_above_hull_meV_per_atom": 53, "band_gap_eV": 0.84, "band_gap_with_spin_orbit_eV": 0.71, "magnetic_order": "ferromagnetic", "kind_of_order_is_decided_in_this_method": false}, "notes_on_the_results": {"notes": ["Both edges belong to the majority spin.", "The valence bands are as high at Γ, to within 0.01 eV.", "HSE06 with spin–orbit coupling isn't set up here for magnets. The change that the coupling makes in r²SCAN+rVV10 would leave a gap of 2.04 eV, but what it does to this partly filled shell there needn't hold in HSE06.", "The remaining notes are on the crystal's structure and ground state.", "The ground state's moments on protactinium are the spins alone, without the orbital moments that spin–orbit coupling brings. The real moments on protactinium, and their order, may be quite different, or they may vanish.", "The magnetic order is undecided, since the lowest states are too close to rank with confidence. The spins lie 7.5 Å or more apart and hardly couple, so they would be paramagnetic at all but the lowest temperatures."]}, "run_times": {"this_property": ["HSE06 single point with band energies, 2 runs (11 atoms, 3×3×3 k-mesh, bands at 6 k-points, spin-polarised): 8.3 to 9.0 min each on 32 vCPUs (Intel Xeon).", "PBEsol+U single point, 2 runs (11 atoms, 8 k-points, spin-polarised): 17 to 31 s each on 4 vCPUs (Intel Xeon).", "PBEsol+U search for the lowest filling of the orbitals (11 atoms, 8 k-points, spin-polarised, light settings): 94 s on 4 vCPUs (Intel Xeon).", "Together these used 9.4 vCPU-hours."]}}